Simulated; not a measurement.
{"formula": "NaNiPu2S4", "space_group": "Cmcm", "property": "magnetic ground state among collinear orders", "method": {"name": "r²SCAN", "program": "dft", "known_error": "On compounds of Ce, Yb and the actinides in our tests, it told rightly whether a magnet has a net moment or is an antiferromagnet in 29 of 41, and gave moments to 30 of 43 that have no magnetic order."}, "notes": ["The moments are spins alone, and a site's is that within a sphere whose radius is about 0.4 of its atom's shortest bond.", "A label such as S1 counts that element's sites, in the structure's order.", "The values with spin–orbit coupling rest on a further run, with no atom moved and the spins started along c. All the others leave it out. A small change in an actinide's spin doesn't show that the coupling matters little.", "The polarisation is averaged over about 0.1 eV.", "A partly filled 5f shell has several states in r²SCAN, and a calculation can end in one that is up to 0.1 eV per atom above the lowest, with another gap and another ranking of the magnetic orders. In our tests, r²SCAN's volumes for metals with moments on plutonium ran from 6% too small to 10% too large.", "The moments on plutonium are the spins alone, without the orbital moment, which opposes the spin and is usually as large or larger. The real moments on plutonium, and their order, may be quite different, and in many such metals they vanish. With five 5f electrons plutonium's real moment is about 1 μB at most, and with six it is zero, so a larger spin here doesn't mean a larger real moment.", "Without a U, r²SCAN can turn an insulating sulfide or selenide with moments into a metal, as r²SCAN did GaV₄S₈ in our tests, though most such metals had no gap in HSE06 either.", "r²SCAN can give a metal moments that are too large, or that the real one lacks, and can choose the wrong order."], "caution": "Some of these results are doubtful; see the notes after them.", "values": {"magnetic_order": "ferrimagnetic", "kind_of_order_is_decided_in_this_method": false, "net_moment_μB_per_formula_unit": 9.0, "magnetisation_T": 0.59, "site_moments_μB": {"Ni": -0.83, "Pu": 4.64, "S1": -0.08, "S2": -0.12, "S3": -0.09}, "spin_polarisation_at_fermi_level_percent": 100, "whole_band_gap_of_the_insulating_spin_eV": 1.45, "with_spin_orbit": {"sizes_of_spin_moments_μB": {"Ni": 0.74, "Pu": 4.43}, "net_spin_moment_μB_per_formula_unit": 8.71}, "without_it_on_the_same_k_points": {"sizes_of_spin_moments_μB": {"Ni": 0.83, "Pu": 4.64}, "net_spin_moment_μB_per_formula_unit": 9.0}, "list_of_orders": [{"order": "the ground state's order (spins opposed in all of the Ni–Pu pairs at 3.24 Å, none of the Pu–Pu pairs at 3.97 Å, none at 4.02 Å, all of the Ni–Pu pairs at 5.06 Å, none of the Pu–Pu pairs at 5.11 Å and none at 5.60 Å)", "energy_meV_per_magnetic_atom": 0}, {"order": "spins opposed in all of the Ni–Pu pairs at 3.24 Å, none of the Pu–Pu pairs at 3.97 Å, all at 4.02 Å, none of the Ni–Pu pairs at 5.06 Å, none of the Pu–Pu pairs at 5.11 Å and none at 5.60 Å", "energy_meV_per_magnetic_atom": 2.1}, {"order": "spins opposed in all of the Ni–Pu pairs at 3.24 Å, all of the Pu–Pu pairs at 3.97 Å, none at 4.02 Å, all of the Ni–Pu pairs at 5.06 Å, none of the Pu–Pu pairs at 5.11 Å and all at 5.60 Å", "energy_meV_per_magnetic_atom": 9.7}]}, "structure": {"cell": {"a": 3.943, "b": 13.377, "c": 13.558}, "sites": [["Na", "4c", 0, 0.1095, 0.25], ["Ni", "4c", 0, 0.8438, 0.25], ["Pu", "8f", 0, 0.3653, 0.0615], ["S", "4a", 0, 0, 0], ["S", "4c", 0, 0.433, 0.25], ["S", "8f", 0, 0.266, 0.6206]], "relaxed_in": "r²SCAN", "starting_structure": "a calculated one from the Alexandria database"}, "ground_state": {"method": "r²SCAN", "program": "dft", "energy_above_hull_meV_per_atom": 61}, "notes_on_the_results": {"notes": ["By their coarse meshes of k-points, the list's energies can be several meV off.", "The magnetic order is undecided, since the lowest states are too close to rank with confidence. One of them has opposed spins and no net moment, and the values are for another. Spins are opposed in all of the Ni–Pu pairs at 3.24 Å and in none of the Ni–Ni pairs at 3.94 Å. The pairs that S bridges at over 140° are Ni–S–Pu at 5.06 Å (168°), all opposed; and Pu–S–Pu at 5.11 Å (141°) and 5.60 Å (180°), all parallel.", "This is the lowest state found from 21 collinear starts. The list's distances and energies, per Ni or Pu atom, are from rougher runs with fewer k-points, on the structure relaxed from parallel spins. Some spins of a parallel start turned over by themselves, so there is no relaxed parallel state to compare with. The list leaves out further states, from +13.4 up.", "It is a half-metal, with its gap in the minority spin. DFT can miss strong correlation in the 5f bands of plutonium, so the real states at the Fermi level may be quite different.", "Spin–orbit coupling takes the ground state's density of states at the Fermi level from 0.40 to 0.85 per eV per atom. So large a change may come from a sharp peak, and is then unreliable."]}}